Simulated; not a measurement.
{"fragment": "CHCHCH", "formula": "C3H3", "face": "C54-TiSi₂(131)", "about": "Part of a network of reactions for the thermal atomic layer deposition of TiSi2 on itself. The slab was cut from the crystal at rev-vdW-DF2's lattice (a = 4.805, b = 8.267, c = 8.541 Å), and is 7.5 Å thick, with its lowest 50% of atoms held and Si and Ti outermost. In rev-vdW-DF2 its surface energy is 10% above that of the lowest face that was tried, (111), at chemical potentials midway between those of the film's equilibria with its two neighbouring solids. In rev-vdW-DF2's tests of this slab with Cl, CO and an adatom, a finer k-mesh than the energies' moved an energy of adsorption by up to 0.01 eV (0.8%), a wider cell (where the site was the same) by 0.008 eV (0.5%), and more held layers by 0.01 eV (0.7%), where the percentages are of those energies' mean size. By rev-vdW-DF2's static energies this ending would take up more Si even at the film's Si-poor limit, so a lone fragment here binds to a face that would probably be partly covered. The film is taken to be this form of the crystal, though it may grow in another, or be amorphous.", "method": "Plane-wave PAW DFT. rev-vdW-DF2 made the structures and vibrations, from starts that learned potentials proposed, and r²SCAN+rVV10, optB88-vdW and RPBE are single points on those structures. optB88-vdW is close kin to rev-vdW-DF2, so their agreement shows little, and RPBE has no dispersion, so it binds large fragments too weakly. A star marks what is adsorbed. Each fragment is alone in its cell on a clean face, where a film that grows is crowded and rough. Energies are electronic, with no zero-point energy unless they say so. The slab is Ti24Si48, with its lowest 36 atoms held, in a cell of 1.11 nm² by 22.5 Å, with a dipole correction. Its k-mesh is 2×2 shifted for structures and 3×3 shifted for energies, which are extrapolated from a Gaussian smearing of 0.2 eV. Each energy had a search for lower electronic states. rev-vdW-DF2's also tested for a magnet, and the other methods have spin only where it found one. Free molecules and solids were relaxed in rev-vdW-DF2 too, in cells and meshes of their own, and each method has one cutoff for them and the slab. Atoms count as bonded within 1.22 times the sum of their covalent radii plus 0.1 Å, and hollows of different stacking aren't told apart. Wavenumbers are with the slab held still, so by the reduced mass the stretch of a bond to one of its atoms is too low, by up to about half where that atom is much the lighter.", "search": "The learned potential PET-MAD relaxed 112 starts, which were made by docking it at random sites. It then tried 64 changes to the lowest. Another learned potential relaxed 144 more starts. DFT relaxed 4 of the proposed structures.", "known_errors": ["Against 9 binding energies of H, O and small molecules on Ru, Rh and Ir, derived from measurements, the mean absolute error was 0.33 eV (29% of the mean size) in rev-vdW-DF2, 0.49 (43%) in r²SCAN+rVV10, 0.33 (29%) in optB88-vdW and 0.29 (25%) in RPBE. In rev-vdW-DF2, all of them were too strong. RPBE's error is mostly that of NH₃ and two alkanes, which it binds too weakly or not at all. In rev-vdW-DF2, 7 differences between them of over 0.2 eV (0.61 on average) were 25% off, and 100% had the right sign. So rev-vdW-DF2 missed our pass mark (0.2 eV and 25%, with differences under 50% off and 85% right in sign). Trends between faces are barely tested. No measured case had a halogen, a precursor or a large ligand, or was on Mo or a compound.", "A random 75 early fragments were searched again, about three times as hard and from another seed. In rev-vdW-DF2 that found a state over 0.1 eV lower (3% of a mean formation energy) in 6 of them, by at most 0.8 eV. The larger ones among them had had about 50 to 65 starts on PET-MAD, where later ones have 112."], "first_starts_that_became_something_else_on_PET-MAD": {"cyclo[CHCHCH]*": 5, "CHCCH* + H*": 1}, "formation_energy_eV": {"reaction": "3 CH4(g) → CHCHCH* + 4.5 H2(g)", "rev-vdW-DF2": 2.37, "r²SCAN+rVV10": 2.74, "optB88-vdW": 2.37, "RPBE": 3.51, "range": "1.14 eV, 41% of their mean size (0.37 eV without RPBE)", "signs": "agree"}, "in_rev-vdW-DF2": {"bonded": "C to 1 Si and 1 Ti; C to 1 Ti; C to 1 Si and 2 Ti", "bonds_to_the_slab_Å": {"C1–Si(s)": [1.95], "C1–Ti(s)": [2.22], "C3–Ti(s)": [2.3], "C5–Si(s)": [1.9], "C5–Ti(s)": [2.31, 2.34]}, "own_bonds_Å": {"C1–H2": 1.09, "C1–C3": 1.41, "C3–H4": 1.1, "C3–C5": 1.44, "C5–H6": 1.11}, "bader_charge_e": -1.88, "bader_charges_e": {"C1": -0.82, "H2": 0.04, "C3": -0.12, "H4": 0.04, "C5": -1.05, "H6": 0.03}, "work_function_eV": {"clean": 4.38, "with_it": 4.16}, "d_band_centre_of_the_bonded_atoms_when_clean_eV": 1.09, "largest_move_of_a_slab_atom_Å": 0.27, "wavenumbers_cm-1": "219 257 319 420 433 513 668 723 746 875 994 1060 1187 1234 1362 2892 3007 3073", "poses_and_their_eV_above_it_on_the_structures_mesh": [["C to 1 Si and 1 Ti; C to 1 Ti; C to 1 Si and 2 Ti", 0.0], ["C to 1 Si and 1 Ti (×2); C to 1 Ti", 0.12], ["C to 1 Si and 1 Ti (×2)", 0.37], ["C to 1 Si and 1 Ti; C to 1 Ti; C to 2 Ti; H to 1 Ti", 0.67]], "structure_Å": "C1 0.00 0.00 1.35; H2 -0.23 0.88 1.95; C3 -0.18 -1.28 1.90; H4 -0.64 -1.39 2.89; C5 0.08 -2.48 1.14; H6 -0.12 -3.43 1.69; Si(s) 0.93 0.20 -0.35; Ti(s) -1.31 -1.06 -0.09; Ti(s) -0.36 -3.96 -0.57; Si(s) 1.49 -2.23 -0.10"}, "run_times": ["a search for a fragment's poses with the learned potential PET-MAD (78 atoms): 457 s on 16 vCPUs (AMD EPYC).", "relaxations with a learned potential, and not DFT (78 atoms): 16 s on one shared H100.", "rev-vdW-DF2 relaxation of a slab, 5 runs (72 to 78 atoms): 31 to 174 s each on 16 vCPUs (AMD EPYC, Intel Xeon).", "rev-vdW-DF2 single point on a slab, with a search for lower electronic states, 3 runs (72 to 78 atoms): 17 to 610 s each on 16 vCPUs (AMD EPYC, Intel Xeon).", "r²SCAN+rVV10 single point on a slab, with a search for lower electronic states, 2 runs (72 to 78 atoms): 71 to 97 s each on 16 vCPUs (AMD EPYC).", "optB88-vdW single point on a slab, with a search for lower electronic states, 2 runs (72 to 78 atoms): 33 to 41 s each on 16 vCPUs (AMD EPYC).", "RPBE single point on a slab, with a search for lower electronic states, 2 runs (72 to 78 atoms): 19 to 38 s each on 16 vCPUs (AMD EPYC, Intel Xeon).", "rev-vdW-DF2 force constants of an adsorbate by finite differences in the DFT code (78 atoms): 904 s on 16 vCPUs (AMD EPYC)."]}